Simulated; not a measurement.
{"formula": "Sr2YNi2AlO7", "space_group": "Ima2", "property": "band gap", "method": {"name": "HSE06, without phonons or spin–orbit coupling", "program": "dft", "known_error": "In our tests on 44 magnetic insulators of 3d metals, HSE06 missed the measured gap, mostly an edge of absorption, by 0.7 eV on average, and was usually too wide."}, "notes": ["Whether the gap is direct is judged in the zone of the magnetic cell, which is twice as large as the crystal's primitive cell and folds its bands.", "Excitations within a partly filled d shell can absorb light far below this gap.", "The remaining notes are on the crystal's structure and ground state.", "r²SCAN+U can choose the wrong magnetic order, or give one to a crystal that really has none."], "values": {"band_gap_eV": 2.77, "gap_type": "indirect", "least_direct_gap_eV": 3.23, "sizes_of_the_largest_moments_within_atomic_spheres_μB": {"Ni": 1.63}}, "structure": {"cell": {"a": 21.712, "b": 5.614, "c": 5.481}, "sites": [["Sr", "8c", 0.1515, 0.0161, 0], ["Y", "4a", 0, 0, -0.005], ["Ni", "8c", 0.0836, 0.4993, 0.0022], ["Al", "4b", 0.25, 0.5757, 0.9719], ["O", "4b", 0.25, 0.6656, 0.6601], ["O", "8c", 0.0636, 0.2316, 0.2348], ["O", "8c", 0.0703, 0.7309, 0.2721], ["O", "8c", 0.1785, 0.0578, 0.5218]], "relaxed_in": "r²SCAN+U (U = 2.4 eV on Ni)", "starting_structure": "a calculated one from the Materials Project"}, "ground_state": {"method": "r²SCAN+U", "program": "dft", "energy_above_hull_meV_per_atom": 54, "band_gap_eV": 1.81, "magnetic_order": "antiferromagnetic"}, "run_times": {"this_property": ["HSE06 single point with band energies (52 atoms, 12 k-points, bands at 8 k-points, spin-polarised): 2.7 min on 32 vCPUs (AMD EPYC)."]}}